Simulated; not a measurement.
{"formula": "Ca2BeSi2O7", "space_group": "P-42_1m", "property": "Pockels effect", "method": {"name": "r²SCAN perturbation theory for χ⁽²⁾, the Raman tensors, the Born charges and the vibrations at Γ, in a clamped cell at 0 K and at low optical frequency", "program": "The DFT code, with our own scripts for combining those by Veithen, Gonze and Ghosez's formula", "known_error": "In our tests on ten bulk crystals with gaps over 1.5 eV in r²SCAN, a main entry was typically 16% from the measured one and 0.6 to 1.3 times it, but three or four times off against films of AlN and GaN, and other entries were rougher."}, "notes": ["r is in Voigt's notation, with x, y and z along a, b and c. Symmetry gives the entries that aren't listed, and all change sign in the inverted crystal.", "Each largest value is over all polarisations of the light and directions of the field. The field's sense, which isn't given, is the one that makes r positive, and its parts' signs follow that.", "A field E changes the refractive index n by −n³rE/2.", "The remaining notes are on the crystal's structure and ground state.", "The gap in r²SCAN is typically 20 to 30% too narrow, by our tests."], "structure": {"cell": {"a": 7.411, "c": 4.984}, "sites": [["Ca", "4e", 0.164, 0.664, 0.4872], ["Be", "2a", 0, 0, 0], ["Si", "4e", 0.3526, 0.8526, 0.0397], ["O", "2c", 0, 0.5, 0.8338], ["O", "4e", 0.3598, 0.8598, 0.7185], ["O", "8f", 0.0863, 0.1647, 0.8185]], "relaxed_in": "r²SCAN", "starting_structure": "a measured one from the Crystallography Open Database"}, "values": {"largest_r_pm_per_V": 0.06, "largest_n3r_pm_per_V": 0.27, "largest_n3r_over_the_permittivity_along_the_field_pm_per_V": 0.03, "of_the_largest_r": {"light_polarised": "at θ = 45° from z and φ = 45° from x", "field": "at θ = 85° from z and φ = 45° from x", "electrons_part_pm_per_V": 0.05, "ions_part_pm_per_V": 0.01, "clamped_permittivity_along_the_field": 8.81, "vibrations_that_give_most": [{"frequency_cm-1": 155, "part_pm_per_V": 0.31, "kinetic_energy": "66% on Ca, 23% on O and 10% on Si"}, {"frequency_cm-1": 321, "part_pm_per_V": 0.15, "kinetic_energy": "96% on O"}, {"frequency_cm-1": 456, "part_pm_per_V": -0.11, "kinetic_energy": "71% on O and 25% on Si"}]}, "r_pm_per_V": {"r41": 0.06, "r63": 0.01}, "electrons_parts_pm_per_V": {"r41": 0.05, "r63": 0.05}, "ions_parts_pm_per_V": {"r41": 0.01, "r63": -0.04}, "refractive_indices_for_light_polarised": {"across c": 1.684, "along c": 1.698}}, "measured": ["Measured: refractive index 1.664 (gugiaite, at 589 nm, in the basal plane).", "Measured: refractive index 1.672 (gugiaite, at 589 nm, along c)."], "ground_state": {"method": "r²SCAN", "program": "dft", "energy_above_hull_meV_per_atom": 0, "magnetic_order": "none"}, "notes_on_the_results": {"notes": ["The electrons' response keeps r²SCAN's own gap, which is about 5.8 eV on its k-mesh, though a mesh can miss the band edges. The cell is clamped, as above its acoustic resonances, so the part that a piezoelectric strain adds is left out.", "The product n³r is largest for about the same light and field as r.", "The ratio of n³r to the clamped permittivity along the field is largest for about the same light and field as r."]}, "run_times": {"this_property": ["r²SCAN DFPT Raman tensors and χ⁽²⁾ with their ground state (24 atoms, 36 k-points, further k-points of its own for the field's response): 34 s on 16 vCPUs (AMD EPYC).", "r²SCAN DFPT Γ-point phonons, permittivity and Born charges with their ground state (24 atoms, 45 k-points, further k-points of its own for the field's response): 30 s on 16 vCPUs (AMD EPYC).", "Together these used 17 vCPU-minutes."]}}